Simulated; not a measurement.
{"formula": "Sr2ScS3", "space_group": "P-3m1", "property": "orbital make-up of the electronic states", "method": {"name": "r²SCAN, with Löwdin's projections of the states", "program": "our DFT code", "known_error": "In our tests on 61 crystals, our DFT code and VASP agreed within 0.05 eV on a centre and 1 point on a share nine times in ten, but another choice of orbitals often changes a share by 10 to 60% of itself, and typically moves a centre by 0.1 eV, or by 0.3 for an early metal's d and 0.7 for a metal's p."}, "notes": ["Our DFT code projects the states on free atoms' orbitals, made orthogonal by Löwdin's method, and our own script averages over energy, so counts and shares are approximate.", "A shell's centre is the mean energy of the middle 80% of its filled states, over all its element's atoms, and its marks are the means around their 10% and 90% points. Its count includes its share of the bonds, so a formally empty shell has one too.", "Energies are from the Fermi level, and states are counted down to −17 eV. A shell may have gaps between its marks, so its centre is a mean and needn't be a level. Weight in a distant band can pull a mark far out, and the centre too.", "Densities of states are of both spins, and are converged to about 5%, except beside narrow peaks and in dips. Those at the Fermi level are averaged over about 0.1 eV, so beside a steep edge they take in its tail.", "The rest of the states lies in shells that aren't named, such as most elements' outer s, or in no orbital, as between the atoms. Most metals' empty p shells aren't projected on, so their neighbours' counts and shares take in part of that weight.", "The empty d shell of Sr is projected on for the shares, and not for the counts.", "The d shells of Sr and Sc are wide enough to take in part of the neighbours' states, so their weight in the filled states and at the Fermi level can be too high."], "values": {"filled_shells": {"Sc 3d": {"electrons_per_atom": 1.8, "centre_eV": null, "lower_mark_eV": null, "upper_mark_eV": -0.1}, "S 3p": {"electrons_per_atom": 5.2, "centre_eV": -4.48, "lower_mark_eV": -5.8, "upper_mark_eV": -3.5}}, "states_at_the_fermi_level_per_eV_per_atom": 0.32, "mean_states_per_eV_per_atom_in_ranges_from_the_fermi_level": {"−1.5 to 0 eV": 0.11, "−0.3 to 0 eV": 0.29, "0 to 0.3 eV": 0.45, "0 to 1.5 eV": 0.68}, "shares_at_the_fermi_level_percent": {"Sc 3d": 67, "Sr 4d": 21, "S 3p": 6, "the rest": 6}, "states_at_the_fermi_level_per_eV_per_atom_of_its_element": {"Sr 4d": 0.2, "Sc 3d": 1.28, "S 3p": 0.035}}, "structure": {"cell": {"a": 4.017, "c": 10.116}, "sites": [["Sr", "2d", "1/3", "2/3", 0.3219], ["Sc", "1a", 0, 0, 0], ["S", "1b", 0, 0, 0.5], ["S", "2d", "1/3", "2/3", 0.8613]], "relaxed_in": "r²SCAN", "starting_structure": "a calculated one from the Open Quantum Materials Database"}, "ground_state": {"method": "r²SCAN", "program": "our DFT code", "energy_above_hull_meV_per_atom": 89, "magnetic_order": "none"}, "notes_on_the_results": {"notes": ["Part of Sc 3d lies far down, among the s bands, which pull its lower mark down to −9.0 eV, and can pull its centre too, which comes out at −3.28 eV, so neither is given as a value.", "Within 1.5 eV of the Fermi level the density of states, per eV and atom and averaged over about 0.1 eV, is highest (1.66) at +1.25 eV. It stays above half of that from +1.07 to +1.43 eV. Unaveraged, it is under 0.002, as in a gap or a very light band, from about −2.98 to −0.83 eV."]}, "run_times": {"this_property": ["Our DFT code, r²SCAN single point with density of states, 2 runs (6 atoms, 400 k-points, 2,527-point k-mesh for the density of states): 5 to 13 s each on 16 vCPUs.", "Of these, the runs added for the analysis of the shells (methods run: r²SCAN) used 3.5 vCPU-minutes.", "Of these, the runs added for the analysis of the Fermi level (methods run: r²SCAN) used 80 vCPU-seconds.", "A calculation may also rest on runs that weren't added for it."]}}